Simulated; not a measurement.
{"material": "amorphous Ge₀.₇Ta₀.₃O₂.₁₅ on Ge", "family": "amorphous insulators on silicon, germanium and other cubic channels", "design": {"channel": "Ge", "host": "Ge", "guest": "Ta", "share": 0.3, "nitrogen": 0}, "what": "one periodic stack of amorphous Ge₀.₇Ta₀.₃O₂.₁₅ and Ge(001), with two interfaces", "formula": "Ta12Ge116O102", "method": "A stack is periodic, with two abrupt interfaces on Ge(001), and has no native oxide, interlayer, hydrogen or fixed charge. The insulator has just enough extra anions to take the electrons of the faces' cut bonds. The insulator was melted and quenched between the faces by the learned potential PET-MAD, with every mass set to 25 u, under restraints that keep the channel whole, its back bonds free of anions, the anions apart and the film unpolarised. Then r²SCAN relaxed it for up to about eight steps at one k-point, with the channel's inner planes held, and lined up the two sides by the potentials at their atoms. The insulator's edges are medians over 6 cells of the glass alone, which PET-MAD quenched and r²SCAN relaxed. They are from PBE0 with 1/ε∞ of exact exchange, in one snapshot of PET-MAD's zero-point and 300 K vibrations. The channel's edges are HSE06's at r²SCAN's lattice, with the valence edge raised as spin–orbit coupling raises r²SCAN's. The code is our DFT code, but for the channel's lattice and spin–orbit shift and the glass's ε∞, which are VASP's.", "check_against_measurements": {"summary": "This method failed its check, against internal photoemission from one group on 12 channels and photoemission from seven groups on silicon. Between channels, a change in the insulator's conduction edge over the channel's valence edge was 0.68 eV off (root mean square), where 0.5 was allowed and predicting no change gives 0.70. A change of insulator was 0.69 eV off for electrons, against 0.64, and 0.87 for holes, against 0.92. Without silica, both were about twice as far off as predicting no change. Against internal photoemission, the conduction edges of insulators other than silica lay 0.5 eV too low on silicon, on average, and 0.5 eV too high on germanium. Barriers for holes were 0.7 eV too high on average, and Al₂O₃'s and HfO₂'s on silicon 0.9 to 2.3 eV too high. Nine of the alloy channels weren't compared, SiGe among them. The channel's gap, which the barrier for electrons subtracts, is unchecked, as are the density, the permittivity and the bonds.", "properties": {}}, "caveats": ["The potential feels no long-range field, and it sets where the ions near the interface end up, and so the interface's dipole. Melting eight pairs again in r²SCAN moved their mean barriers by up to 0.7 eV, and the standard errors leave that out.", "A stack has a gap if r²SCAN gives it over 0.3 eV at its one k-point. The others are averaged in, and the mean is unsound if they are the majority.", "By our own rule, a cell is partly crystallised if its cations' strongest Bragg peak is over half a perfect crystal's. Glassy ones have 0.15 to 0.4 of it, and some lie between.", "The hybrid's gaps of these glasses can miss those of real films by about 2 eV either way. Silica's is 9.9 eV against a measured 8.9 (Afanas'ev and Stesmans, 2000)."], "this_stack": {"electron_barrier_ev": 1.856, "hole_barrier_ev": 4.355, "r2scan_gap_at_one_k_point_ev": 0.454}, "mean_of_all_stacks": {"electron_barrier_ev": 1.732, "hole_barrier_ev": 4.478, "percent_with_a_gap": 80.0}, "partly_crystallised": false, "strongest_bragg_peak_of_the_cations": 0.21, "mean_atom_of_the_channel_faces": {"bonds_to_insulator_anions": 2.188, "bonds_to_insulator_cations": 0.0, "bonds_along_the_face": 0.0, "share_with_under_four_bonds": 0.0}, "largest_force_left_ev_angstrom": 0.128, "quench_ps": 14.4, "structure_from_learned_potential": {"lattice_angstrom": [[11.361, 0.0, 0.0], [0.0, 11.361, 0.0], [0.0, 0.0, 32.098]], "sites_fractional": [["Ge", 0.9713, 0.003, 0.4382], ["Ge", 0.2694, 0.2533, 0.4395], ["Ge", 0.9595, 0.4585, 0.4455], ["Ge", 0.2358, 0.755, 0.4489], ["Ge", 0.5398, 0.0611, 0.4463], ["Ge", 0.7412, 0.2667, 0.4298], ["Ge", 0.4198, 0.496, 0.4665], ["Ge", 0.7871, 0.7718, 0.4427], ["Ge", 0.1197, 0.3714, 0.4009], ["Ge", 0.3899, 0.1309, 0.3945], ["Ge", 0.1268, 0.8869, 0.401], ["Ge", 0.3718, 0.6286, 0.4051], ["Ge", 0.6025, 0.4057, 0.3998], ["Ge", 0.8658, 0.1309, 0.391], ["Ge", 0.6253, 0.8816, 0.406], ["Ge", 0.8815, 0.6203, 0.3989], ["Ge", 0.0034, 0.251, 0.353], ["Ge", 0.2547, 0.0027, 0.3552], ["Ge", 0.0067, 0.753, 0.3561], ["Ge", 0.2493, 0.5015, 0.3576], ["Ge", 0.5092, 0.2617, 0.3527], ["Ge", 0.7432, 0.9943, 0.3537], ["Ge", 0.5018, 0.7506, 0.3591], ["Ge", 0.7488, 0.5022, 0.3546], ["Ge", 0.125, 0.125, 0.3097], ["Ge", 0.375, 0.375, 0.3097], ["Ge", 0.125, 0.625, 0.3097], ["Ge", 0.375, 0.875, 0.3097], ["Ge", 0.625, 0.125, 0.3097], ["Ge", 0.875, 0.375, 0.3097], ["Ge", 0.625, 0.625, 0.3097], ["Ge", 0.875, 0.875, 0.3097], ["Ge", 0.0, 0.0, 0.2655], ["Ge", 0.25, 0.25, 0.2655], ["Ge", 0.0, 0.5, 0.2655], ["Ge", 0.25, 0.75, 0.2655], ["Ge", 0.5, 0.0, 0.2655], ["Ge", 0.75, 0.25, 0.2655], ["Ge", 0.5, 0.5, 0.2655], ["Ge", 0.75, 0.75, 0.2655], ["Ge", 0.125, 0.375, 0.2212], ["Ge", 0.375, 0.125, 0.2212], ["Ge", 0.125, 0.875, 0.2212], ["Ge", 0.375, 0.625, 0.2212], ["Ge", 0.625, 0.375, 0.2212], ["Ge", 0.875, 0.125, 0.2212], ["Ge", 0.625, 0.875, 0.2212], ["Ge", 0.875, 0.625, 0.2212], ["Ge", 0.0, 0.25, 0.177], ["Ge", 0.25, 0.0, 0.177], ["Ge", 0.0, 0.75, 0.177], ["Ge", 0.25, 0.5, 0.177], ["Ge", 0.5, 0.25, 0.177], ["Ge", 0.75, 0.0, 0.177], ["Ge", 0.5, 0.75, 0.177], ["Ge", 0.75, 0.5, 0.177], ["Ge", 0.125, 0.125, 0.1327], ["Ge", 0.375, 0.375, 0.1327], ["Ge", 0.125, 0.625, 0.1327], ["Ge", 0.375, 0.875, 0.1327], ["Ge", 0.625, 0.125, 0.1327], ["Ge", 0.875, 0.375, 0.1327], ["Ge", 0.625, 0.625, 0.1327], ["Ge", 0.875, 0.875, 0.1327], ["Ge", 0.0022, 0.9965, 0.0915], ["Ge", 0.2557, 0.2463, 0.0864], ["Ge", 0.0048, 0.4994, 0.0855], ["Ge", 0.2533, 0.7486, 0.0877], ["Ge", 0.503, 0.999, 0.0846], ["Ge", 0.752, 0.2484, 0.0897], ["Ge", 0.4972, 0.5053, 0.0918], ["Ge", 0.7514, 0.7518, 0.0856], ["Ge", 0.1314, 0.3693, 0.041], ["Ge", 0.3817, 0.1269, 0.0385], ["Ge", 0.1364, 0.8904, 0.0471], ["Ge", 0.3656, 0.6071, 0.0448], ["Ge", 0.6293, 0.3846, 0.0522], ["Ge", 0.8783, 0.1188, 0.0496], ["Ge", 0.6266, 0.8753, 0.0372], ["Ge", 0.8884, 0.6333, 0.041], ["Ge", 0.0109, 0.2196, 0.0034], ["Ge", 0.2334, 0.0215, 0.9919], ["Ge", 0.0009, 0.7848, 1.0], ["Ge", 0.2726, 0.441, 0.9867], ["Ge", 0.5107, 0.2806, 0.0027], ["Ge", 0.7884, 0.9858, 0.9983], ["Ge", 0.5097, 0.7182, 0.0001], ["Ge", 0.7338, 0.5209, 0.0057], ["Ge", 0.8047, 0.5025, 0.7818], ["O", 0.7973, 0.4693, 0.6348], ["O", 0.0011, 0.0552, 0.8698], ["O", 0.414, 0.2348, 0.9082], ["O", 0.2291, 0.1664, 0.4828], ["O", 0.8617, 0.4488, 0.7358], ["O", 0.7801, 0.7005, 0.4912], ["O", 0.7018, 0.4267, 0.5529], ["O", 0.8975, 0.2689, 0.9694], ["O", 0.5778, 0.0684, 0.5689], ["O", 0.4702, 0.8412, 0.863], ["Ge", 0.9834, 0.5194, 0.7114], ["Ge", 0.8138, 0.4937, 0.5806], ["O", 0.5797, 0.7675, 0.5304], ["O", 0.0768, 0.0835, 0.7378], ["O", 0.2971, 0.8099, 0.4943], ["O", 0.8305, 0.0358, 0.7078], ["O", 0.4539, 0.7449, 0.9473], ["Ge", 0.5818, 0.8036, 0.7322], ["O", 0.8501, 0.35, 0.458], ["Ta", 0.7662, 0.2679, 0.9317], ["O", 0.1022, 0.3179, 0.6184], ["O", 0.5626, 0.3854, 0.6181], ["O", 0.2758, 0.8649, 0.9778], ["O", 0.5819, 0.589, 0.9022], ["O", 0.7683, 0.8863, 0.5615], ["O", 0.7078, 0.2566, 0.6723], ["Ge", 0.2135, 0.7881, 0.8473], ["O", 0.6577, 0.1589, 0.4594], ["O", 0.5637, 0.8424, 0.6119], ["Ge", 0.1233, 0.0947, 0.513], ["O", 0.0979, 0.2068, 0.5523], ["O", 0.6322, 0.4837, 0.6979], ["O", 0.0213, 0.9153, 0.6804], ["Ta", 0.5658, 0.7577, 0.8981], ["O", 0.8677, 0.6475, 0.7991], ["O", 0.8831, 0.187, 0.6053], ["O", 0.6302, 0.2574, 0.968], ["O", 0.3357, 0.7158, 0.5732], ["O", 0.6796, 0.8517, 0.9237], ["O", 0.8612, 0.4327, 0.8253], ["Ge", 0.7321, 0.7477, 0.54], ["O", 0.5234, 0.3081, 0.8239], ["O", 0.5485, 0.8541, 0.7822], ["O", 0.01, 0.2562, 0.8021], ["Ta", 0.959, 0.9704, 0.7368], ["Ge", 0.9879, 0.2787, 0.5834], ["O", 0.0113, 0.8183, 0.7557], ["Ge", 0.4115, 0.0098, 0.7109], ["O", 0.2909, 0.9367, 0.6886], ["O", 0.9956, 0.0912, 0.4828], ["O", 0.6727, 0.7393, 0.8483], ["Ge", 0.2739, 0.3018, 0.9007], ["O", 0.4172, 0.4954, 0.7889], ["Ge", 0.7148, 0.5172, 0.9062], ["O", 0.1108, 0.689, 0.8268], ["O", 0.2082, 0.2542, 0.7136], ["Ge", 0.8808, 0.2819, 0.8342], ["O", 0.5337, 0.4945, 0.503], ["O", 0.1511, 0.9568, 0.5308], ["Ta", 0.1453, 0.1936, 0.7779], ["O", 0.1639, 0.8986, 0.882], ["Ge", 0.6773, 0.0091, 0.9088], ["O", 0.0814, 0.7368, 0.9545], ["Ta", 0.1511, 0.5658, 0.5169], ["O", 0.4223, 0.397, 0.982], ["O", 0.8886, 0.2558, 0.8872], ["Ge", 0.2404, 0.8305, 0.5498], ["O", 0.7678, 0.0704, 0.9495], ["O", 0.5254, 0.0065, 0.9259], ["O", 0.3861, 0.0292, 0.7639], ["O", 0.2781, 0.0633, 0.9403], ["O", 0.7261, 0.7613, 0.722], ["Ge", 0.8007, 0.7282, 0.6706], ["O", 0.4562, 0.0547, 0.4919], ["Ta", 0.8186, 0.1429, 0.6601], ["Ge", 0.1617, 0.0521, 0.8671], ["O", 0.0673, 0.5697, 0.7546], ["O", 0.3383, 0.0392, 0.8606], ["O", 0.076, 0.425, 0.6864], ["Ta", 0.1601, 0.9596, 0.6533], ["O", 0.2797, 0.2826, 0.7924], ["O", 0.8982, 0.9964, 0.7913], ["Ge", 0.8187, 0.7078, 0.8508], ["O", 0.6974, 0.3755, 0.8886], ["O", 0.6536, 0.518, 0.7801], ["O", 0.4948, 0.6715, 0.7282], ["O", 0.1826, 0.8805, 0.6048], ["Ge", 0.4805, 0.7631, 0.5736], ["O", 0.8917, 0.8807, 0.9794], ["Ge", 0.0228, 0.69, 0.7833], ["O", 0.4325, 0.1499, 0.6892], ["Ta", 0.264, 0.3039, 0.5815], ["O", 0.1311, 0.645, 0.4607], ["O", 0.2067, 0.3638, 0.9441], ["O", 0.6595, 0.1681, 0.8921], ["O", 0.955, 0.2191, 0.6832], ["O", 0.4001, 0.3755, 0.5617], ["O", 0.8804, 0.8895, 0.4576], ["O", 0.3868, 0.9159, 0.5602], ["Ge", 0.0952, 0.2703, 0.6719], ["O", 0.5337, 0.9205, 0.7005], ["Ge", 0.3527, 0.2812, 0.6898], ["O", 0.8074, 0.6459, 0.5729], ["O", 0.9264, 0.6448, 0.6879], ["O", 0.1708, 0.2043, 0.8797], ["O", 0.4239, 0.3954, 0.7146], ["Ge", 0.4383, 0.0541, 0.5458], ["O", 0.7668, 0.4553, 0.955], ["O", 0.3108, 0.4122, 0.8645], ["O", 0.3305, 0.1551, 0.5638], ["O", 0.0137, 0.4864, 0.4954], ["O", 0.3142, 0.3173, 0.6387], ["O", 0.3074, 0.5483, 0.5], ["Ge", 0.8989, 0.9681, 0.8453], ["O", 0.2704, 0.5884, 0.9669], ["O", 0.5353, 0.6111, 0.587], ["O", 0.2989, 0.845, 0.8079], ["Ta", 0.4394, 0.945, 0.813], ["O", 0.167, 0.0655, 0.8108], ["O", 0.2741, 0.7001, 0.8869], ["O", 0.6359, 0.6301, 0.9864], ["Ge", 0.6701, 0.4005, 0.6549], ["Ge", 0.6211, 0.1981, 0.8388], ["O", 0.8363, 0.6029, 0.8903], ["O", 0.7542, 0.2171, 0.8115], ["O", 0.5496, 0.0659, 0.8282], ["Ge", 0.4017, 0.0808, 0.909], ["Ta", 0.5412, 0.4655, 0.563], ["O", 0.1497, 0.1206, 0.6482], ["Ta", 0.5217, 0.5143, 0.7418], ["O", 0.9254, 0.8161, 0.8524], ["O", 0.1828, 0.4309, 0.5552], ["Ge", 0.384, 0.3727, 0.8188], ["O", 0.3829, 0.3455, 0.459], ["O", 0.9392, 0.4148, 0.5666], ["O", 0.7325, 0.0223, 0.633], ["Ta", 0.2453, 0.7342, 0.9436], ["Ge", 0.6578, 0.953, 0.5926], ["O", 0.0956, 0.1017, 0.9829], ["O", 0.1283, 0.706, 0.545], ["O", 0.7555, 0.9872, 0.8619]]}, "structure_after_r2scan": {"lattice_angstrom": [[11.361, 0.0, 0.0], [0.0, 11.361, 0.0], [0.0, 0.0, 32.098]], "sites_fractional": [["Ge", 0.972, 0.9977, 0.4369], ["Ge", 0.2697, 0.2557, 0.4405], ["Ge", 0.953, 0.458, 0.4456], ["Ge", 0.2302, 0.7453, 0.4475], ["Ge", 0.5369, 0.0571, 0.4474], ["Ge", 0.7403, 0.2599, 0.4323], ["Ge", 0.4176, 0.4958, 0.4642], ["Ge", 0.7854, 0.7734, 0.4426], ["Ge", 0.1179, 0.3721, 0.4029], ["Ge", 0.3853, 0.1263, 0.3963], ["Ge", 0.1262, 0.8813, 0.3997], ["Ge", 0.3735, 0.6273, 0.4024], ["Ge", 0.6075, 0.3959, 0.3979], ["Ge", 0.8659, 0.129, 0.3906], ["Ge", 0.6247, 0.8821, 0.4066], ["Ge", 0.8771, 0.6208, 0.3994], ["Ge", 0.0032, 0.252, 0.3534], ["Ge", 0.2532, 0.0003, 0.3547], ["Ge", 0.0038, 0.7491, 0.3557], ["Ge", 0.2473, 0.4998, 0.3574], ["Ge", 0.5037, 0.2571, 0.3533], ["Ge", 0.7416, 0.9939, 0.3538], ["Ge", 0.5026, 0.7527, 0.3583], ["Ge", 0.7476, 0.5025, 0.3542], ["Ge", 0.125, 0.125, 0.3097], ["Ge", 0.375, 0.375, 0.3097], ["Ge", 0.125, 0.625, 0.3097], ["Ge", 0.375, 0.875, 0.3097], ["Ge", 0.625, 0.125, 0.3097], ["Ge", 0.875, 0.375, 0.3097], ["Ge", 0.625, 0.625, 0.3097], ["Ge", 0.875, 0.875, 0.3097], ["Ge", 0.0, 0.0, 0.2655], ["Ge", 0.25, 0.25, 0.2655], ["Ge", 0.0, 0.5, 0.2655], ["Ge", 0.25, 0.75, 0.2655], ["Ge", 0.5, 0.0, 0.2655], ["Ge", 0.75, 0.25, 0.2655], ["Ge", 0.5, 0.5, 0.2655], ["Ge", 0.75, 0.75, 0.2655], ["Ge", 0.125, 0.375, 0.2212], ["Ge", 0.375, 0.125, 0.2212], ["Ge", 0.125, 0.875, 0.2212], ["Ge", 0.375, 0.625, 0.2212], ["Ge", 0.625, 0.375, 0.2212], ["Ge", 0.875, 0.125, 0.2212], ["Ge", 0.625, 0.875, 0.2212], ["Ge", 0.875, 0.625, 0.2212], ["Ge", 0.0, 0.25, 0.177], ["Ge", 0.25, 0.0, 0.177], ["Ge", 0.0, 0.75, 0.177], ["Ge", 0.25, 0.5, 0.177], ["Ge", 0.5, 0.25, 0.177], ["Ge", 0.75, 0.0, 0.177], ["Ge", 0.5, 0.75, 0.177], ["Ge", 0.75, 0.5, 0.177], ["Ge", 0.125, 0.125, 0.1327], ["Ge", 0.375, 0.375, 0.1327], ["Ge", 0.125, 0.625, 0.1327], ["Ge", 0.375, 0.875, 0.1327], ["Ge", 0.625, 0.125, 0.1327], ["Ge", 0.875, 0.375, 0.1327], ["Ge", 0.625, 0.625, 0.1327], ["Ge", 0.875, 0.875, 0.1327], ["Ge", 0.0003, 0.9971, 0.0917], ["Ge", 0.2524, 0.2461, 0.0852], ["Ge", 0.0038, 0.4986, 0.0857], ["Ge", 0.2533, 0.7479, 0.0876], ["Ge", 0.4985, 0.9997, 0.0843], ["Ge", 0.749, 0.2497, 0.0902], ["Ge", 0.4943, 0.5081, 0.0915], ["Ge", 0.7482, 0.7516, 0.086], ["Ge", 0.1235, 0.3653, 0.039], ["Ge", 0.3726, 0.1216, 0.0356], ["Ge", 0.1277, 0.883, 0.047], ["Ge", 0.3527, 0.5978, 0.0438], ["Ge", 0.6201, 0.38, 0.0518], ["Ge", 0.8695, 0.1146, 0.0501], ["Ge", 0.6154, 0.8684, 0.0376], ["Ge", 0.8806, 0.6274, 0.0415], ["Ge", 0.001, 0.212, 0.0038], ["Ge", 0.2181, 0.0088, 0.9924], ["Ge", 0.9912, 0.7776, 0.0011], ["Ge", 0.2589, 0.4348, 0.9832], ["Ge", 0.4972, 0.279, 0.0025], ["Ge", 0.778, 0.9765, 0.0014], ["Ge", 0.4986, 0.708, 0.001], ["Ge", 0.7238, 0.5169, 0.0069], ["Ge", 0.7941, 0.489, 0.7826], ["O", 0.7932, 0.4356, 0.6286], ["O", 0.0044, 0.013, 0.8892], ["O", 0.3967, 0.2203, 0.9094], ["O", 0.2313, 0.1944, 0.4899], ["O", 0.8597, 0.432, 0.7386], ["O", 0.7755, 0.6971, 0.4901], ["O", 0.6842, 0.4008, 0.5481], ["O", 0.8878, 0.2589, 0.9685], ["O", 0.5742, 0.0462, 0.5716], ["O", 0.4621, 0.8199, 0.8629], ["Ge", 0.9709, 0.5104, 0.7114], ["Ge", 0.8023, 0.4619, 0.5744], ["O", 0.5713, 0.749, 0.5309], ["O", 0.084, 0.0857, 0.7499], ["O", 0.2952, 0.793, 0.4931], ["O", 0.8281, 0.0287, 0.7153], ["O", 0.4437, 0.7317, 0.9476], ["Ge", 0.5676, 0.7831, 0.7301], ["O", 0.8466, 0.3476, 0.4591], ["Ta", 0.7536, 0.2516, 0.9335], ["O", 0.0917, 0.3093, 0.617], ["O", 0.5528, 0.3652, 0.6163], ["O", 0.2693, 0.8606, 0.9736], ["O", 0.5766, 0.5727, 0.902], ["O", 0.7604, 0.86, 0.5654], ["O", 0.705, 0.236, 0.6708], ["Ge", 0.2169, 0.7517, 0.8474], ["O", 0.6536, 0.1559, 0.4614], ["O", 0.5513, 0.8208, 0.6134], ["Ge", 0.1301, 0.0919, 0.5109], ["O", 0.0939, 0.1879, 0.5539], ["O", 0.6397, 0.4707, 0.6941], ["O", 0.0241, 0.9259, 0.6864], ["Ta", 0.556, 0.7407, 0.8994], ["O", 0.859, 0.6331, 0.7999], ["O", 0.8818, 0.1556, 0.6072], ["O", 0.6158, 0.2487, 0.9677], ["O", 0.3239, 0.6996, 0.5715], ["O", 0.666, 0.8384, 0.9257], ["O", 0.841, 0.4199, 0.8275], ["Ge", 0.7233, 0.7272, 0.5398], ["O", 0.513, 0.2789, 0.8231], ["O", 0.5359, 0.8245, 0.7811], ["O", 0.9955, 0.2427, 0.811], ["Ta", 0.9619, 0.9719, 0.7434], ["Ge", 0.9794, 0.2531, 0.5844], ["O", 0.9941, 0.8125, 0.7584], ["Ge", 0.4044, 0.9972, 0.7096], ["O", 0.287, 0.9271, 0.6847], ["O", 0.0084, 0.0955, 0.4778], ["O", 0.6677, 0.7287, 0.8498], ["Ge", 0.2612, 0.2907, 0.8966], ["O", 0.4104, 0.459, 0.7811], ["Ge", 0.7104, 0.5032, 0.9078], ["O", 0.1017, 0.6686, 0.8265], ["O", 0.2111, 0.2575, 0.7046], ["Ge", 0.8602, 0.269, 0.8368], ["O", 0.5234, 0.5003, 0.5033], ["O", 0.1574, 0.9495, 0.5233], ["Ta", 0.1336, 0.1589, 0.801], ["O", 0.1804, 0.8541, 0.8885], ["Ge", 0.6659, 0.9944, 0.9113], ["O", 0.0697, 0.7337, 0.9549], ["Ta", 0.1412, 0.5596, 0.5154], ["O", 0.4087, 0.3902, 0.9788], ["O", 0.8724, 0.2251, 0.8879], ["Ge", 0.2335, 0.8204, 0.5484], ["O", 0.7515, 0.06, 0.9522], ["O", 0.511, 0.993, 0.9285], ["O", 0.3767, 0.0052, 0.763], ["O", 0.2494, 0.0447, 0.9308], ["O", 0.7113, 0.7403, 0.7206], ["Ge", 0.7731, 0.6963, 0.6691], ["O", 0.4524, 0.0499, 0.4931], ["Ta", 0.8168, 0.1199, 0.6629], ["Ge", 0.1616, 0.0157, 0.8808], ["O", 0.0593, 0.5682, 0.7518], ["O", 0.3397, 0.0178, 0.8591], ["O", 0.0569, 0.4199, 0.6829], ["Ta", 0.1544, 0.9522, 0.651], ["O", 0.2737, 0.2446, 0.7915], ["O", 0.9088, 0.9973, 0.8003], ["Ge", 0.8128, 0.6951, 0.8521], ["O", 0.694, 0.3607, 0.8902], ["O", 0.6438, 0.5037, 0.7766], ["O", 0.4821, 0.6508, 0.7233], ["O", 0.1698, 0.8734, 0.6012], ["Ge", 0.4706, 0.743, 0.5737], ["O", 0.882, 0.8751, 0.9814], ["Ge", 0.0118, 0.6805, 0.7836], ["O", 0.4295, 0.1351, 0.6868], ["Ta", 0.2537, 0.2893, 0.5762], ["O", 0.1209, 0.6405, 0.4585], ["O", 0.1943, 0.354, 0.9395], ["O", 0.6411, 0.1501, 0.892], ["O", 0.9551, 0.2, 0.6838], ["O", 0.3916, 0.3542, 0.5527], ["O", 0.8793, 0.8902, 0.4587], ["O", 0.382, 0.8983, 0.5594], ["Ge", 0.0884, 0.2678, 0.6712], ["O", 0.525, 0.9047, 0.7], ["Ge", 0.35, 0.2671, 0.6814], ["O", 0.7985, 0.6149, 0.5683], ["O", 0.9064, 0.631, 0.6878], ["O", 0.1708, 0.1856, 0.8692], ["O", 0.4331, 0.378, 0.704], ["Ge", 0.4353, 0.0377, 0.5471], ["O", 0.7584, 0.4466, 0.9571], ["O", 0.3045, 0.3942, 0.8588], ["O", 0.3251, 0.135, 0.5647], ["O", 0.9977, 0.4923, 0.4967], ["O", 0.3166, 0.3074, 0.6301], ["O", 0.2889, 0.5237, 0.493], ["Ge", 0.9041, 0.9549, 0.8535], ["O", 0.2505, 0.582, 0.9644], ["O", 0.5202, 0.5905, 0.5875], ["O", 0.2922, 0.8183, 0.8075], ["Ta", 0.4315, 0.9208, 0.812], ["O", 0.142, 0.0095, 0.8241], ["O", 0.2755, 0.6608, 0.8858], ["O", 0.6279, 0.6255, 0.9862], ["Ge", 0.6648, 0.3781, 0.6518], ["Ge", 0.6121, 0.1704, 0.8377], ["O", 0.831, 0.5895, 0.8914], ["O", 0.7419, 0.2014, 0.8106], ["O", 0.5511, 0.0352, 0.8253], ["Ge", 0.393, 0.067, 0.9075], ["Ta", 0.5273, 0.4472, 0.5612], ["O", 0.1483, 0.1097, 0.6439], ["Ta", 0.5174, 0.4945, 0.7359], ["O", 0.923, 0.7997, 0.8527], ["O", 0.1733, 0.4239, 0.5537], ["Ge", 0.3765, 0.3436, 0.8142], ["O", 0.395, 0.3455, 0.4504], ["O", 0.9193, 0.3721, 0.5589], ["O", 0.7296, 0.9956, 0.6371], ["Ta", 0.2313, 0.7297, 0.9398], ["Ge", 0.6508, 0.9297, 0.5962], ["O", 0.0897, 0.1007, 0.981], ["O", 0.1187, 0.7022, 0.5423], ["O", 0.7582, 0.9743, 0.8672]]}, "definitions": "The barrier for holes is the channel's valence edge less the insulator's, and that for electrons is the insulator's conduction edge less the channel's. By our own rule, the glass's valence edge passes over one filled level for every 20 anions, which in oxides usually puts it 0.2 to 0.7 eV under the highest, and with nitrogen can put it further. Its conduction edge passes over up to as many empty levels that are spread over fewer than ten atoms.", "run_times": ["r²SCAN and HSE06 on the channel's crystal in our DFT code (8 atoms): 44 s on 16 vCPUs (Intel Xeon).", "melt, quench and vibrations of the glass with PET-MAD, 6 runs (107 atoms): 1,189 to 2,142 s each on 4 vCPUs (AMD EPYC, Intel Xeon).", "r²SCAN relaxation of the glass in our DFT code, 6 runs (107 atoms): 182 to 937 s each on 16 vCPUs (AMD EPYC, Intel Xeon).", "levels of the glass in our DFT code, once with HSE06 and twice with dielectric-dependent PBE0, 6 runs (107 atoms): 372 to 772 s each on 16 vCPUs (AMD EPYC, Intel Xeon).", "melt and quench of the insulator on the channel with PET-MAD, 10 runs (230 atoms): 1,084 to 1,915 s each on 16 vCPUs (AMD EPYC).", "r²SCAN relaxation of the stack in our DFT code, 10 runs (230 atoms): 247 to 568 s each on 16 vCPUs (Intel Xeon)."]}